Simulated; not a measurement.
{"formula": "LaVO3", "space_group": "Imma", "property": "orbital make-up of the electronic states", "method": {"name": "r²SCAN+U (U = 1 eV on V), with Löwdin's projections of the states", "program": "our DFT code", "known_error": "In our tests on eleven compounds of Cr to Ni, VASP's U, which acts on other orbitals than our DFT code's, gave the d states 1 to 9 points more of the valence edge, in one made the lowest empty state another band's, and moved the d states' centre up by up to 0.4 eV and the anion's p down by up to 0.6 in the five where those were compared, while another choice of orbitals often changes a share by 10 to 60% of itself."}, "notes": ["Our DFT code projects the states on free atoms' orbitals, made orthogonal by Löwdin's method, and our own script averages over energy, so counts and shares are approximate.", "A shell's centre is the mean energy of the middle 80% of its filled states, over all its element's atoms, and its marks are the means around their 10% and 90% points. Its count includes its share of the bonds, so a formally empty shell has one too.", "What a shell has below the lowest energy that is counted, as in the 2s bands of N, O and F, is left out, so its count can be short.", "Energies are from the valence-band top, and states are counted down to −12 eV. A shell may have gaps between its marks, so its centre is a mean and needn't be a level. Weight in a distant band can pull a mark far out, and the centre too.", "The U lowers the filled states of the shell that it acts on and raises the empty ones, so these figures depend on its size.", "The shares of the highest filled and the lowest empty state are means over any states that are degenerate with them. Those within 0.3 eV can differ, since a flatter band nearby can outweigh that state.", "The rest of the states lies in shells that aren't named, such as most elements' outer s, or in no orbital, as between the atoms. Most metals' empty p shells aren't projected on, so their neighbours' counts and shares take in part of that weight.", "The d shell of La is wide enough to take in part of the neighbours' states, so its weight in the filled states can be too high.", "The f shell of La is empty in the free atom, so its count is mixed in from other states, and its weight in the filled states depends much on the projection.", "r²SCAN puts the empty f levels of La too low, so their share of the lowest empty states can be too high.", "The remaining notes are on the crystal's structure and ground state.", "In our tests on oxides, the gap in r²SCAN with a U missed measured ones by 0.5 eV on average, and was about as often too wide as too narrow.", "r²SCAN+U can choose the wrong magnetic order, or give one to a crystal that really has none.", "With a U, an order of the d orbitals can distort a crystal far more than it really does."], "caution": "The crystal's structure or ground state is in some doubt; see the notes after the results.", "structure": {"cell": {"a": 5.458, "b": 7.947, "c": 5.582}, "sites": [["La", "4e", 0, 0.25, 0.4954], ["V", "4a", 0, 0, 0], ["O", "4e", 0, 0.25, 0.9188], ["O", "8g", 0.25, 0.0452, 0.25]], "relaxed_in": "r²SCAN+U (U = 1 eV on V)", "starting_structure": "a calculated one from the Open Quantum Materials Database"}, "values": {"filled_shells": {"La 5d": {"electrons_per_atom": 1.1, "centre_eV": -4.67, "lower_mark_eV": -6.0, "upper_mark_eV": -2.6}, "La 4f": {"electrons_per_atom": 0.2, "centre_eV": -3.66, "lower_mark_eV": -5.4, "upper_mark_eV": -1.4}, "V 3d": {"electrons_per_atom": 3.1, "centre_eV": -2.55, "lower_mark_eV": -5.7, "upper_mark_eV": -0.1}, "O 2p": {"electrons_per_atom": 4.9, "centre_eV": -4.23, "lower_mark_eV": -5.9, "upper_mark_eV": -2.7}}, "shares_within_0.3_eV_of_the_valence_band_top_percent": {"V 3d": 75, "O 2p": 20, "La 5d": 3, "La 4f": 1, "the rest": 1}, "shares_within_0.3_eV_of_the_conduction_band_bottom_percent": {"V 3d": 80, "O 2p": 13, "La 5d": 3, "La 4f": 3, "the rest": 1}, "shares_of_the_highest_filled_state_percent": {"V 3d": 72, "O 2p": 24, "La 4f": 2, "La 5d": 1, "the rest": 2}, "shares_of_the_lowest_empty_state_percent": {"V 3d": 81, "O 2p": 10, "La 5d": 4, "La 4f": 3, "the rest": 1}}, "ground_state": {"method": "r²SCAN+U", "program": "our DFT code", "energy_above_hull_meV_per_atom": 0, "magnetic_order": "antiferromagnetic"}, "notes_on_the_results": {"notes": ["The remaining notes are on the crystal's structure and ground state.", "The crystal's relaxation began in space group R-3c with 10 atoms in the primitive cell, and didn't keep that symmetry.", "The lowest calculated mixture of competing phases rests on the fitted energy of V, with which that metal's compounds are usually off by 0.1 eV for each of its atoms, and seldom by over 0.3. Alloys and other metal-rich compounds of V are left out in r²SCAN+U, and one of them might lower the mixture.", "The electrons with a U may settle in several states, and this is the lowest that a search found in this cell."]}, "run_times": {"this_property": ["Our DFT code, r²SCAN+U single point with density of states (20 atoms, 100 k-points, 700-point k-mesh for the density of states, spin-polarised): 66 s on 16 vCPUs (AMD EPYC)."]}}